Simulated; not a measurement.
{"formula": "LiSrScBr6", "space_group": "P-31c", "property": "refractive index and optical absorption", "method": {"name": "r²SCAN+rVV10 by independent particles, moved to HSE06's gap, without excitons, local fields, phonons or spin–orbit coupling", "program": "dft", "known_error": "In our tests on 54 crystals with direct gaps over 1.2 eV, it missed the refractive index measured below the gap by 3% on average, while Abbe numbers were about a quarter too high, and absorption near the edge was often only half the measured."}, "notes": ["The onsets rest on HSE06's gap, which is too narrow in such halides, and leave out excitons, which lower a real edge and so take back part of that error. In our tests on five, that gap lay from 1.5 eV under the measured edge of absorption to 0.3 above it.", "The remaining notes are on the crystal's structure and ground state.", "The gap of a halide in r²SCAN+rVV10 is typically 25 to 35% too narrow, by our tests."], "caution": "Some of these results are doubtful; see the notes after them.", "values": {"refractive_index_at_long_wavelengths": 1.85, "electronic_permittivity": 3.43, "refractive_index_at_589_nm": 1.9, "birefringence_at_long_wavelengths": 0.004, "birefringence_at_589_nm": 0.003, "abbe_number": 25, "onset_of_direct_absorption_at_1_per_μm_eV": 4.64, "onset_above_band_gap_eV": 0.05, "onset_of_direct_absorption_at_10_per_μm_eV": 4.69, "direct_absorption_at_589_nm_per_μm": 0, "efficiency_of_an_ideal_solar_cell_0.5_μm_thick_by_direct_absorption_percent": 0.0}, "structure": {"cell": {"a": 6.887, "c": 13.043}, "sites": [["Li", "2c", "1/3", "2/3", 0.25], ["Sr", "2b", 0, 0, 0], ["Sc", "2d", "2/3", "1/3", 0.25], ["Br", "12i", 0.0063, 0.365, 0.6335]], "relaxed_in": "r²SCAN+rVV10", "starting_structure": "a calculated one from the Alexandria database"}, "ground_state": {"method": "r²SCAN+rVV10", "program": "dft", "energy_above_hull_meV_per_atom": 32, "magnetic_order": "none"}, "notes_on_the_results": {"notes": ["Every transition is moved up by 1.00 eV, which makes the least direct gap 4.64 eV, as in HSE06. The band gap in HSE06 is 4.60 eV, and without phonons nothing is absorbed between the two.", "The transition across r²SCAN+rVV10's least direct gap, at Γ, is weak: its Kane energy 2|p|²/m is 0.54 eV, as a mean over polarisations (0.00 across c and 1.6 along c). The first transition at that point whose mean Kane energy is 1 eV or more lies 0.10 eV higher. But absorption is strong just above that gap, so the transition across the least direct gap doesn't describe the edge.", "Up to 12 eV, the mean ε₂, smoothed by 0.1 eV, has 5 peaks, of which the lowest in energy and the most prominent are 2.5 at 4.9 eV, 3.0 at 5.4 eV, 3.9 at 8.2 eV and 4.0 at 9.1 eV.", "Spin–orbit coupling, which is left out, narrows the least direct gap by 0.14 eV, and may move the onsets by as much."]}, "run_times": {"this_property": ["HSE06 single point with band energies (18 atoms, 12 k-points, bands at 3 k-points): 25 s on 16 vCPUs (Intel Xeon).", "r²SCAN+rVV10 single point with independent-particle optics (18 atoms, 48 k-points, 180 bands, k·p interpolation between the k-points): 1.8 min on 4 vCPUs (Intel Xeon).", "r²SCAN+rVV10 single point with independent-particle optics (18 atoms, 48 k-points, 1 k-point for the optics, 66 empty bands): 45 s on 4 vCPUs (Intel Xeon).", "Together these used 17 vCPU-minutes."]}}